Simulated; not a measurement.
{"formula": "Sr2Ca", "space_group": "Cm", "property": "Bader charges", "method": {"name": "r²SCAN, with Bader's analysis of the density", "program": "our DFT code", "known_error": "In our tests on over 100 crystals, our DFT code's and VASP's mean charges of an element differed by 0.01 e in the median, and by about 0.3 e at most, in perchlorates, where our DFT code's match a calculation with all the electrons."}, "notes": ["Sites are numbered by element in the order of the structure's list, and are given only where an element's atoms differ by 0.05 e or more.", "A Bader charge is not an oxidation state: in a salt it's usually smaller, and in an alloy it also counts how the atoms share the space.", "Our own script averages the atoms' charges, and gives any maximum of the density on a bond between two like atoms of a non-metal or metalloid to those atoms.", "Electrons between the atoms, as in an electride, count as an atom's unless the density has a maximum there."], "caution": "The crystal's structure or ground state is in some doubt; see the notes after the results.", "structure": {"cell": {"a": 15.587, "b": 4.208, "c": 9.956, "beta": 106.27}, "sites": [["Sr", "2a", 0, 0, 0], ["Sr", "2a", 0.0517, 0, 0.6024], ["Sr", "2a", 0.3297, 0, 0.6676], ["Sr", "2a", 0.6705, 0, 0.3262], ["Ca", "2a", 0.3848, 0, 0.2637], ["Ca", "2a", 0.7222, 0, 0.944]], "relaxed_in": "r²SCAN", "starting_structure": "a calculated one from the Alexandria database"}, "values": {"mean_charges_e": {"Sr": 0.47, "Ca": -0.82}, "charges_of_unlike_sites_e": {"Sr1": 0.56, "Sr2": 0.58, "Sr3": 0.33, "Sr4": 0.38, "Ca1": -0.77, "Ca2": -0.87}, "mean_basin_volumes_Å3": {"Sr": 43.6, "Ca": 66.9}, "electrons_outside_the_atoms_per_formula_unit": 0.11}, "ground_state": {"method": "r²SCAN", "program": "our DFT code", "energy_above_hull_meV_per_atom": 39, "magnetic_order": "none", "kind_of_order_is_decided_in_this_method": false}, "notes_on_the_results": {"notes": ["The density has maxima away from the nuclei, whose 0.11 electrons per formula unit belong to no atom.", "The remaining notes are on the crystal's structure and ground state.", "The crystal lies 39 meV per atom above another structure of this formula, one from our own calculations in space group P-3m1.", "A rougher run with a net moment of 1 μB held in the primitive cell lay 29 meV per atom lower, so a state with moments probably lies lower."]}, "run_times": {"this_property": ["Our DFT code, r²SCAN single point with Bader charges (6 atoms, 288 k-points): 49 s on 4 vCPUs (Intel Xeon)."]}}